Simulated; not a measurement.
{"formula": "Zr2Ir5Sn", "space_group": "Pbam", "property": "optical response and colour of a metal", "method": {"name": "r²SCAN", "program": "dft", "known_error": "In our tests on 21 metals, its reflectance near 633 nm missed the measured one by 4 percentage points in the median, but by 19 to 28 in copper, TiN and AuAl₂, and in an earlier test by 38 in VN."}, "notes": ["The spectrum is that of independent particles, without local fields or spin–orbit coupling. The free electrons' damping isn't calculated, but taken as 0.1 eV. The transitions between bands are smeared by 0.1 eV, and their lifetimes, which would smooth peaks and dips, are left out.", "A reflectance is a flat surface's at normal incidence, and the colour is that of its mirror reflection in daylight. They and ε are means over polarisations. The film is free-standing and has that mean ε, and the sunlight is AM1.5G. The sphere is far smaller than the wavelength, and a value for a range is a mean over photon energy. The dip is the lowest clear local minimum from 390 to 750 nm, and its place is only rough.", "The lowest plasmon is taken as the first energy at which ε₁ rises through zero with an ε₂ under 2, or under 5 if that zero is sharp. The strongest peak of energy loss can lie far higher. Over 8 eV ε₁ often grazes zero, so the plasmon can be many eV wide, and another zero could have counted. Its energy hasn't been tested against measurement."], "values": {"unscreened_plasma_energy_of_free_electrons_eV": 2.66, "least_unscreened_plasma_energy_over_polarisations_eV": 1.93, "polarisation_of_plasmon_and_onset": "along c", "lowest_plasmon_eV": 13.92, "interband_onset_eV": null, "reflectance_percent": {"450 nm": 57, "550 nm": 56, "633 nm": 54, "650 nm": 53}, "permittivity_at_633_nm": {"ε1": 19, "ε2": 27}, "dip_in_reflectance": {"wavelength_nm": 690, "reflectance_percent": 53}, "interband_ε2": {"0.5 eV": 28, "0.75 eV": 25, "1 eV": 24, "1.25 eV": 33, "1.5 eV": 27, "2 eV": 27, "3 eV": 27, "5 eV": 12}, "colour_CIELAB": {"L*": 79, "a*": -1, "b*": -1, "C*": 1}, "sunlight_absorbed_by_an_opaque_piece_percent": 45, "daylight_through_a_10_nm_film_percent": 14, "width_of_hyperbolic_range_eV": 0.0, "absorption_of_a_small_sphere_in_water_um2_per_um3": {"400 to 700 nm": 7.2, "700 to 1350 nm": 2.9}, "mean_interband_ε2_from_800_to_2500_nm": 27}, "structure": {"cell": {"a": 5.651, "b": 11.225, "c": 4.102}, "sites": [["Zr", "4g", 0.2012, 0.138, 0], ["Ir", "2b", 0, 0, 0.5], ["Ir", "4g", 0.2205, 0.3799, 0], ["Ir", "4h", 0.0387, 0.7517, 0.5], ["Sn", "2d", 0, 0.5, 0.5]], "relaxed_in": "r²SCAN", "starting_structure": "a guess, made by putting other elements into another crystal's structure, and relaxing or resizing it with learned potentials"}, "ground_state": {"method": "r²SCAN", "program": "dft", "energy_above_hull_meV_per_atom": 0, "magnetic_order": "none"}, "notes_on_the_results": {"notes": ["The free electrons' plasma energy is 2.66 eV (2.7 along a, 1.9 along b and 3.2 along c). The plasmon is given for light polarised along c, where the crystal conducts best. That polarisation's ε₁ first rises through zero at 0.57 eV, but with an ε₂ of 30 that is too damped to count as a plasmon. The lowest zero that is sharp, or has little loss, is the plasmon at 13.92 eV.", "Up to 8 eV, the mean ε₂ of the transitions between bands has local peaks of 33 at 1.2 eV and 31 at 2.3 eV. For light polarised along c, the ε₂ of the transitions between bands is already over 1 at 0.3 eV, the lowest energy that is looked at, so no onset is given. A clear window, in which it stays under 1 just above the plasmon, is looked for only where the plasmon lies under 5 eV.", "At 633 nm, depending on the polarisation, it reflects 56% along a, 55% along b and 50% along c, a contrast of 5 points by the unrounded values.", "The absorption of a small sphere of it in water has no strong, clear peak between 0.5 and 5 eV, but rises to 45 μm² per μm³ by 5 eV. The sphere's plasmon needs ε₁ near −3.5 and a small ε₂.", "From 3.20 eV to 3.62 eV, ε₁ is negative for one polarisation and positive for another, and that is the widest of several such stretches. But to count as hyperbolic it has to be larger in size than ε₂ in both, and no such range is 0.05 eV wide. Within that stretch it comes nearest at 3.56 eV, where ε is −0.39 + 21i along a, 1.3 + 25i along b and −1.6 + 29i along c."]}, "run_times": {"this_property": ["r²SCAN single point with independent-particle optics (16 atoms, 240 k-points, 120-point k-mesh for the optics, 272 bands, k·p interpolation between the k-points): 4.5 min on 4 vCPUs (AMD EPYC)."]}}